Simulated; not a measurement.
{"material": "amorphous B₀.₉Sc₀.₁O₁.₂₉N₀.₁₄ on 4H-SiC", "family": "amorphous insulators on GaN and silicon carbide", "design": {"channel": "4H-SiC", "host": "B", "guest": "Sc", "share": 0.1, "nitrogen": 0.1}, "what": "one periodic stack of amorphous B₀.₉Sc₀.₁O₁.₂₉N₀.₁₄ and 4H-SiC(0001), with two interfaces", "formula": "Sc5B45C120H24N8O75Si120", "method": "Quenched from the melt with the learned potential PET-MAD, and partly relaxed in r²SCAN with the channel's inner planes held. The barriers use this stack's line-up, HSE06 edges for the channel, and dielectric-dependent PBE0 edges for the vibrating glass. The channel is two mirrored halves, whose backs are capped with hydrogen and face each other across a gap.", "check_against_measurements": {"summary": "Barriers for holes were compared with 18 photoemission values from three groups, mostly of simple oxides on GaN. A change of insulator within one group's values was 0.63 eV off, against 1.03 eV for predicting no change, but among the metal oxides alone it was hardly better than predicting no change. Barriers for electrons failed the same check (1.6 eV off, no better than no change), and oxynitrides, the interface's own dipole and the other properties are unchecked.", "properties": {"barrier for holes": {"bar": "missed, with an error in a change of 0.63 eV, where 0.5 was allowed and predicting no change gives 1.03", "least_change_taken_as_resolved": "0.65 eV"}}, "failed": {"barrier for electrons": "an error in a change of 1.63 eV, against a bar of 0.50 and 1.60 for predicting no change"}}, "known_limit": "Against 12 measured cases on GaN and SiC, ten of this method's conduction edges were within about 0.8 eV, as often high as low. MgO's was about 3 eV too low, and that of an oxide of Al and Ti 1.5 eV too high. So a change in the barrier for electrons between insulators was no better than predicting none.", "caveats": ["By our own rule, a cell is partly crystallised if its cations' strongest Bragg peak is over half a perfect crystal's. Glassy ones have 0.15 to 0.4 of it, and some lie between.", "The hybrid's gaps of these glasses can miss those of real films by about 2 eV either way. Silica's is 9.9 eV against a measured 8.9 (Afanas'ev and Stesmans, 2000), and MgO's barriers on GaN are 2.3 eV for holes and 0.1 for electrons, against a measured 1.2 and 2.8 (Supardan and colleagues, 2019)."], "quench_ps": 13.8, "partly_crystallised": false, "strongest_bragg_peak_of_the_cations": 0.161, "barriers_ev": {"electrons": 3.753, "holes": 1.815}, "r2scan_gap_at_one_k_point_ev": 2.436, "largest_force_left_ev_angstrom": 0.075, "structure_from_learned_potential": {"lattice_angstrom": [[9.228, 5.328, 0.0], [-9.228, 5.328, 0.0], [0.0, 0.0, 46.01]], "sites_fractional": [["Si", 0.9978, 0.5019, 0.5938], ["Si", 0.1645, 0.8369, 0.5955], ["Si", 0.9831, 0.9916, 0.5987], ["Si", 0.1662, 0.3387, 0.5949], ["Si", 0.3343, 0.6744, 0.595], ["Si", 0.3309, 0.1617, 0.5958], ["Si", 0.4859, 0.4964, 0.5952], ["Si", 0.6651, 0.8349, 0.5933], ["Si", 0.4961, 0.9983, 0.5953], ["Si", 0.6634, 0.3371, 0.5959], ["Si", 0.8206, 0.6567, 0.5964], ["Si", 0.8458, 0.1753, 0.5964], ["C", 0.1653, 0.6704, 0.5824], ["C", 0.3311, 0.9997, 0.5801], ["C", 0.1597, 0.1622, 0.5848], ["C", 0.3286, 0.5045, 0.5809], ["C", 0.4999, 0.836, 0.5808], ["C", 0.4943, 0.3326, 0.5824], ["C", 0.6589, 0.6628, 0.5822], ["C", 0.8314, 0.0032, 0.5813], ["C", 0.669, 0.1694, 0.5851], ["C", 0.8297, 0.499, 0.5812], ["C", 0.9911, 0.8289, 0.5846], ["C", 0.0019, 0.3383, 0.5805], ["Si", 0.1668, 0.6676, 0.5409], ["Si", 0.333, 0.9999, 0.5402], ["Si", 0.1647, 0.1648, 0.5419], ["Si", 0.3325, 0.501, 0.5404], ["Si", 0.4998, 0.8339, 0.5403], ["Si", 0.4988, 0.333, 0.541], ["Si", 0.6651, 0.6654, 0.5409], ["Si", 0.8338, 0.0013, 0.5407], ["Si", 0.6674, 0.1671, 0.5419], ["Si", 0.8325, 0.4999, 0.5405], ["Si", 0.9982, 0.8328, 0.5418], ["Si", 0.0003, 0.334, 0.5402], ["C", 0.1667, 0.5, 0.5273], ["C", 0.3333, 0.8333, 0.5273], ["C", 0.1667, 1.0, 0.5273], ["C", 0.3333, 0.3333, 0.5273], ["C", 0.5, 0.6667, 0.5273], ["C", 0.5, 0.1667, 0.5273], ["C", 0.6667, 0.5, 0.5273], ["C", 0.8333, 0.8333, 0.5273], ["C", 0.6667, 1.0, 0.5273], ["C", 0.8333, 0.3333, 0.5273], ["C", 0.0, 0.6667, 0.5273], ["C", 0.0, 0.1667, 0.5273], ["Si", 0.1667, 0.5, 0.4862], ["Si", 0.3333, 0.8333, 0.4862], ["Si", 0.1667, 1.0, 0.4862], ["Si", 0.3333, 0.3333, 0.4862], ["Si", 0.5, 0.6667, 0.4862], ["Si", 0.5, 0.1667, 0.4862], ["Si", 0.6667, 0.5, 0.4862], ["Si", 0.8333, 0.8333, 0.4862], ["Si", 0.6667, 1.0, 0.4862], ["Si", 0.8333, 0.3333, 0.4862], ["Si", 0.0, 0.6667, 0.4862], ["Si", 0.0, 0.1667, 0.4862], ["C", 0.1667, 0.6667, 0.4725], ["C", 0.3333, 0.0, 0.4725], ["C", 0.1667, 0.1667, 0.4725], ["C", 0.3333, 0.5, 0.4725], ["C", 0.5, 0.8333, 0.4725], ["C", 0.5, 0.3333, 0.4725], ["C", 0.6667, 0.6667, 0.4725], ["C", 0.8333, 0.0, 0.4725], ["C", 0.6667, 0.1667, 0.4725], ["C", 0.8333, 0.5, 0.4725], ["C", 0.0, 0.8333, 0.4725], ["C", 0.0, 0.3333, 0.4725], ["Si", 0.1667, 0.6667, 0.4314], ["Si", 0.3333, 0.0, 0.4314], ["Si", 0.1667, 0.1667, 0.4314], ["Si", 0.3333, 0.5, 0.4314], ["Si", 0.5, 0.8333, 0.4314], ["Si", 0.5, 0.3333, 0.4314], ["Si", 0.6667, 0.6667, 0.4314], ["Si", 0.8333, 0.0, 0.4314], ["Si", 0.6667, 0.1667, 0.4314], ["Si", 0.8333, 0.5, 0.4314], ["Si", 0.0, 0.8333, 0.4314], ["Si", 0.0, 0.3333, 0.4314], ["C", 1.0, 0.5, 0.4179], ["C", 0.1667, 0.8333, 0.4179], ["C", 0.0, 0.0, 0.4179], ["C", 0.1667, 0.3333, 0.4179], ["C", 0.3333, 0.6667, 0.4179], ["C", 0.3333, 0.1667, 0.4179], ["C", 0.5, 0.5, 0.4179], ["C", 0.6667, 0.8333, 0.4179], ["C", 0.5, 1.0, 0.4179], ["C", 0.6667, 0.3333, 0.4179], ["C", 0.8333, 0.6667, 0.4179], ["C", 0.8333, 0.1667, 0.4179], ["Si", 1.0, 0.5, 0.3767], ["Si", 0.1667, 0.8333, 0.3767], ["Si", 0.0, 0.0, 0.3767], ["Si", 0.1667, 0.3333, 0.3767], ["Si", 0.3333, 0.6667, 0.3767], ["Si", 0.3333, 0.1667, 0.3767], ["Si", 0.5, 0.5, 0.3767], ["Si", 0.6667, 0.8333, 0.3767], ["Si", 0.5, 1.0, 0.3767], ["Si", 0.6667, 0.3333, 0.3767], ["Si", 0.8333, 0.6667, 0.3767], ["Si", 0.8333, 0.1667, 0.3767], ["C", 0.1667, 0.6667, 0.363], ["C", 0.3333, 0.0, 0.363], ["C", 0.1667, 0.1667, 0.363], ["C", 0.3333, 0.5, 0.363], ["C", 0.5, 0.8333, 0.363], ["C", 0.5, 0.3333, 0.363], ["C", 0.6667, 0.6667, 0.363], ["C", 0.8333, 0.0, 0.363], ["C", 0.6667, 0.1667, 0.363], ["C", 0.8333, 0.5, 0.363], ["C", 0.0, 0.8333, 0.363], ["C", 0.0, 0.3333, 0.363], ["H", 0.1667, 0.6667, 0.3398], ["H", 0.3333, 0.0, 0.3398], ["H", 0.1667, 0.1667, 0.3398], ["H", 0.3333, 0.5, 0.3398], ["H", 0.5, 0.8333, 0.3398], ["H", 0.5, 0.3333, 0.3398], ["H", 0.6667, 0.6667, 0.3398], ["H", 0.8333, 0.0, 0.3398], ["H", 0.6667, 0.1667, 0.3398], ["H", 0.8333, 0.5, 0.3398], ["H", 0.0, 0.8333, 0.3398], ["H", 0.0, 0.3333, 0.3398], ["Si", 0.0007, 0.499, 0.0008], ["Si", 0.1618, 0.8339, 0.0009], ["Si", 0.0005, 0.9942, 0.0003], ["Si", 0.1727, 0.3303, 0.0003], ["Si", 0.3366, 0.6692, 0.0005], ["Si", 0.3324, 0.1697, 0.0017], ["Si", 0.5076, 0.502, 0.0013], ["Si", 0.6589, 0.8297, 0.0017], ["Si", 0.5002, 0.0006, 0.9999], ["Si", 0.6636, 0.3283, 0.9986], ["Si", 0.828, 0.6639, 0.0014], ["Si", 0.8377, 0.1727, 0.9969], ["C", 0.1675, 0.6676, 0.0126], ["C", 0.3316, 0.0008, 0.0133], ["C", 0.1634, 0.163, 0.0148], ["C", 0.3366, 0.5009, 0.0129], ["C", 0.4971, 0.8339, 0.0152], ["C", 0.5013, 0.3333, 0.0144], ["C", 0.6668, 0.6686, 0.0156], ["C", 0.8328, 0.0008, 0.0105], ["C", 0.6705, 0.1665, 0.013], ["C", 0.8323, 0.4974, 0.0129], ["C", 0.9956, 0.8291, 0.015], ["C", 0.004, 0.3331, 0.0127], ["Si", 0.167, 0.667, 0.0547], ["Si", 0.3332, 0.0003, 0.0546], ["Si", 0.1659, 0.1659, 0.0553], ["Si", 0.3341, 0.5003, 0.0546], ["Si", 0.4993, 0.8334, 0.0554], ["Si", 0.5006, 0.3333, 0.055], ["Si", 0.6666, 0.667, 0.0557], ["Si", 0.8333, 0.0009, 0.0539], ["Si", 0.668, 0.1669, 0.0542], ["Si", 0.8328, 0.4991, 0.0545], ["Si", 0.9991, 0.8327, 0.0554], ["Si", 0.0001, 0.3326, 0.0544], ["C", 0.1667, 0.5, 0.0683], ["C", 0.3333, 0.8333, 0.0683], ["C", 0.1667, 1.0, 0.0683], ["C", 0.3333, 0.3333, 0.0683], ["C", 0.5, 0.6667, 0.0683], ["C", 0.5, 0.1667, 0.0683], ["C", 0.6667, 0.5, 0.0683], ["C", 0.8333, 0.8333, 0.0683], ["C", 0.6667, 1.0, 0.0683], ["C", 0.8333, 0.3333, 0.0683], ["C", 0.0, 0.6667, 0.0683], ["C", 0.0, 0.1667, 0.0683], ["Si", 0.1667, 0.5, 0.1094], ["Si", 0.3333, 0.8333, 0.1094], ["Si", 0.1667, 1.0, 0.1094], ["Si", 0.3333, 0.3333, 0.1094], ["Si", 0.5, 0.6667, 0.1094], ["Si", 0.5, 0.1667, 0.1094], ["Si", 0.6667, 0.5, 0.1094], ["Si", 0.8333, 0.8333, 0.1094], ["Si", 0.6667, 1.0, 0.1094], ["Si", 0.8333, 0.3333, 0.1094], ["Si", 0.0, 0.6667, 0.1094], ["Si", 0.0, 0.1667, 0.1094], ["C", 0.1667, 0.6667, 0.1232], ["C", 0.3333, 0.0, 0.1232], ["C", 0.1667, 0.1667, 0.1232], ["C", 0.3333, 0.5, 0.1232], ["C", 0.5, 0.8333, 0.1232], ["C", 0.5, 0.3333, 0.1232], ["C", 0.6667, 0.6667, 0.1232], ["C", 0.8333, 0.0, 0.1232], ["C", 0.6667, 0.1667, 0.1232], ["C", 0.8333, 0.5, 0.1232], ["C", 0.0, 0.8333, 0.1232], ["C", 0.0, 0.3333, 0.1232], ["Si", 0.1667, 0.6667, 0.1642], ["Si", 0.3333, 0.0, 0.1642], ["Si", 0.1667, 0.1667, 0.1642], ["Si", 0.3333, 0.5, 0.1642], ["Si", 0.5, 0.8333, 0.1642], ["Si", 0.5, 0.3333, 0.1642], ["Si", 0.6667, 0.6667, 0.1642], ["Si", 0.8333, 0.0, 0.1642], ["Si", 0.6667, 0.1667, 0.1642], ["Si", 0.8333, 0.5, 0.1642], ["Si", 0.0, 0.8333, 0.1642], ["Si", 0.0, 0.3333, 0.1642], ["C", 1.0, 0.5, 0.1777], ["C", 0.1667, 0.8333, 0.1777], ["C", 0.0, 0.0, 0.1777], ["C", 0.1667, 0.3333, 0.1777], ["C", 0.3333, 0.6667, 0.1777], ["C", 0.3333, 0.1667, 0.1777], ["C", 0.5, 0.5, 0.1777], ["C", 0.6667, 0.8333, 0.1777], ["C", 0.5, 1.0, 0.1777], ["C", 0.6667, 0.3333, 0.1777], ["C", 0.8333, 0.6667, 0.1777], ["C", 0.8333, 0.1667, 0.1777], ["Si", 1.0, 0.5, 0.2189], ["Si", 0.1667, 0.8333, 0.2189], ["Si", 0.0, 0.0, 0.2189], ["Si", 0.1667, 0.3333, 0.2189], ["Si", 0.3333, 0.6667, 0.2189], ["Si", 0.3333, 0.1667, 0.2189], ["Si", 0.5, 0.5, 0.2189], ["Si", 0.6667, 0.8333, 0.2189], ["Si", 0.5, 1.0, 0.2189], ["Si", 0.6667, 0.3333, 0.2189], ["Si", 0.8333, 0.6667, 0.2189], ["Si", 0.8333, 0.1667, 0.2189], ["C", 0.1667, 0.6667, 0.2326], ["C", 0.3333, 0.0, 0.2326], ["C", 0.1667, 0.1667, 0.2326], ["C", 0.3333, 0.5, 0.2326], ["C", 0.5, 0.8333, 0.2326], ["C", 0.5, 0.3333, 0.2326], ["C", 0.6667, 0.6667, 0.2326], ["C", 0.8333, 0.0, 0.2326], ["C", 0.6667, 0.1667, 0.2326], ["C", 0.8333, 0.5, 0.2326], ["C", 0.0, 0.8333, 0.2326], ["C", 0.0, 0.3333, 0.2326], ["H", 0.1667, 0.6667, 0.2559], ["H", 0.3333, 0.0, 0.2559], ["H", 0.1667, 0.1667, 0.2559], ["H", 0.3333, 0.5, 0.2559], ["H", 0.5, 0.8333, 0.2559], ["H", 0.5, 0.3333, 0.2559], ["H", 0.6667, 0.6667, 0.2559], ["H", 0.8333, 0.0, 0.2559], ["H", 0.6667, 0.1667, 0.2559], ["H", 0.8333, 0.5, 0.2559], ["H", 0.0, 0.8333, 0.2559], ["H", 0.0, 0.3333, 0.2559], ["O", 0.6006, 0.2817, 0.8508], ["B", 0.6999, 0.5767, 0.6956], ["O", 0.1357, 0.9585, 0.9233], ["O", 0.1342, 0.7756, 0.7111], ["O", 0.3414, 0.5529, 0.7222], ["O", 0.1355, 0.8329, 0.9655], ["N", 0.6345, 0.5107, 0.723], ["B", 0.0395, 0.2974, 0.9033], ["B", 0.5349, 0.081, 0.7159], ["O", 0.1917, 0.8708, 0.6311], ["B", 0.2735, 0.975, 0.9164], ["B", 0.727, 0.7015, 0.9004], ["B", 0.4986, 0.0015, 0.7711], ["O", 0.9922, 0.4999, 0.6289], ["O", 0.8122, 0.7087, 0.6911], ["B", 0.7214, 0.5735, 0.7477], ["B", 0.6694, 0.5921, 0.9517], ["B", 0.7264, 0.6628, 0.8482], ["O", 0.3434, 0.483, 0.8566], ["O", 0.1969, 0.323, 0.9647], ["B", 0.673, 0.3568, 0.7751], ["O", 0.8161, 0.7315, 0.7495], ["B", 0.6793, 0.7929, 0.8146], ["O", 0.8734, 0.3708, 0.6708], ["O", 0.2056, 0.6081, 0.6885], ["Sc", 0.4459, 0.3255, 0.7099], ["B", 0.6135, 0.9852, 0.8149], ["Sc", 0.4445, 0.3828, 0.8413], ["O", 0.5077, 0.7771, 0.9223], ["O", 0.3732, 0.9364, 0.7883], ["B", 0.7802, 0.8013, 0.7704], ["O", 0.2919, 0.8586, 0.9157], ["O", 0.6599, 0.3619, 0.6311], ["B", 0.3264, 0.9646, 0.8134], ["O", 0.7394, 0.5042, 0.7706], ["O", 0.1045, 0.6916, 0.792], ["B", 0.976, 0.3651, 0.9494], ["N", 0.9117, 0.1926, 0.7739], ["B", 0.0963, 0.6166, 0.8706], ["O", 0.6319, 0.5415, 0.8346], ["O", 0.7031, 0.0165, 0.9261], ["O", 0.684, 0.2853, 0.9], ["B", 0.2303, 0.4705, 0.8702], ["B", 0.4072, 0.2971, 0.7778], ["O", 0.4844, 0.0169, 0.7424], ["B", 0.6305, 0.9553, 0.6808], ["B", 0.4381, 0.8329, 0.6448], ["O", 0.3408, 0.4915, 0.674], ["Sc", 0.58, 0.1537, 0.9344], ["O", 0.3561, 0.7011, 0.6307], ["B", 0.19, 0.2527, 0.7432], ["O", 0.4999, 0.9967, 0.9653], ["O", 0.2091, 0.2514, 0.7106], ["B", 0.7933, 0.9291, 0.6456], ["O", 0.7587, 0.2989, 0.7794], ["O", 0.874, 0.3644, 0.7257], ["N", 0.3928, 0.1164, 0.9129], ["O", 0.0388, 0.0164, 0.6947], ["B", 0.2954, 0.5552, 0.6946], ["B", 0.0926, 0.922, 0.9509], ["O", 0.4999, 0.839, 0.6709], ["O", 0.444, 0.4784, 0.6303], ["B", 0.1234, 0.6755, 0.6924], ["O", 0.9304, 0.9666, 0.6339], ["O", 0.667, 0.6065, 0.9229], ["O", 0.403, 0.0983, 0.8275], ["O", 0.012, 0.4905, 0.9646], ["B", 0.3924, 0.2467, 0.9082], ["O", 0.8014, 0.6557, 0.966], ["N", 0.1742, 0.3539, 0.6325], ["O", 0.6629, 0.7266, 0.7879], ["B", 0.4929, 0.7595, 0.9517], ["B", 0.6908, 0.4891, 0.6448], ["N", 0.8744, 0.2154, 0.9579], ["Sc", 0.9828, 0.8343, 0.7131], ["O", 0.3546, 0.6829, 0.9638], ["B", 0.2443, 0.5173, 0.745], ["O", 0.7391, 0.8378, 0.9021], ["B", 0.2755, 0.2675, 0.951], ["N", 0.6347, 0.0379, 0.785], ["B", 0.7684, 0.176, 0.7788], ["B", 0.0917, 0.1582, 0.6928], ["O", 0.526, 0.2744, 0.7764], ["B", 0.8434, 0.1241, 0.9316], ["B", 0.1197, 0.5863, 0.7783], ["O", 0.4981, 0.1772, 0.7059], ["O", 0.3435, 0.1281, 0.6309], ["B", 0.6521, 0.8758, 0.9156], ["O", 0.7661, 0.6574, 0.8766], ["O", 0.6517, 0.3145, 0.9639], ["O", 0.6727, 0.8449, 0.6286], ["O", 0.0336, 0.6364, 0.8938], ["O", 0.3227, 0.1876, 0.9665], ["O", 0.9418, 0.1576, 0.9101], ["O", 0.6208, 0.8046, 0.9668], ["B", 0.0356, 0.3378, 0.771], ["O", 0.2129, 0.5902, 0.8783], ["O", 0.7623, 0.9715, 0.6715], ["B", 0.5391, 0.1475, 0.8379], ["O", 0.3403, 0.2806, 0.7509], ["O", 0.1176, 0.3341, 0.8789], ["O", 0.6049, 0.0664, 0.8374], ["O", 0.8585, 0.9448, 0.7749], ["O", 0.2082, 0.8657, 0.8286], ["O", 0.774, 0.7946, 0.8351], ["B", 0.6022, 0.3027, 0.8809], ["B", 0.0347, 0.2558, 0.6465], ["N", 0.1605, 0.3699, 0.7538], ["O", 0.309, 0.2949, 0.9224], ["B", 0.318, 0.4452, 0.6457], ["O", 0.2243, 0.6234, 0.7574], ["O", 0.782, 0.6206, 0.6316], ["O", 0.635, 0.4766, 0.6723], ["O", 0.6292, 0.0492, 0.7005], ["O", 0.0103, 0.6258, 0.6724], ["O", 0.0648, 0.6192, 0.8419], ["O", 0.035, 0.2217, 0.6748], ["O", 0.0159, 0.9784, 0.9649], ["O", 0.6029, 0.8582, 0.8228], ["O", 0.3602, 0.3237, 0.8022], ["Sc", 0.179, 0.6573, 0.9218], ["B", 0.9625, 0.5034, 0.6569], ["O", 0.0336, 0.4467, 0.7864], ["B", 0.1231, 0.7227, 0.8207], ["N", 0.4551, 0.9705, 0.6326], ["B", 0.9507, 0.0844, 0.7666], ["B", 0.869, 0.3624, 0.6992], ["O", 0.0501, 0.402, 0.9232], ["O", 0.4921, 0.3406, 0.8874], ["B", 0.3296, 0.9916, 0.6342], ["O", 0.0771, 0.1124, 0.7536], ["O", 0.9039, 0.1972, 0.6307], ["O", 0.5369, 0.5145, 0.966]]}, "structure_after_r2scan": {"lattice_angstrom": [[9.228, 5.328, 0.0], [-9.228, 5.328, 0.0], [0.0, 0.0, 46.01]], "sites_fractional": [["Si", 0.9995, 0.5009, 0.5945], ["Si", 0.1667, 0.8362, 0.5956], ["Si", 0.987, 0.9909, 0.5983], ["Si", 0.1709, 0.339, 0.5949], ["Si", 0.3371, 0.6738, 0.595], ["Si", 0.334, 0.1617, 0.5957], ["Si", 0.4911, 0.4968, 0.5943], ["Si", 0.6682, 0.8349, 0.5932], ["Si", 0.4992, 0.9984, 0.5957], ["Si", 0.6664, 0.3381, 0.5962], ["Si", 0.8254, 0.6588, 0.5958], ["Si", 0.8517, 0.1749, 0.5971], ["C", 0.167, 0.6692, 0.5827], ["C", 0.3339, 0.9994, 0.5801], ["C", 0.163, 0.1623, 0.5847], ["C", 0.3324, 0.5049, 0.5807], ["C", 0.5027, 0.8362, 0.5808], ["C", 0.4974, 0.3317, 0.5819], ["C", 0.6627, 0.6637, 0.5817], ["C", 0.8345, 0.0031, 0.5812], ["C", 0.6728, 0.1699, 0.5859], ["C", 0.8329, 0.4991, 0.5811], ["C", 0.995, 0.8294, 0.5839], ["C", 0.0053, 0.339, 0.5809], ["Si", 0.1669, 0.6672, 0.5411], ["Si", 0.3334, 0.9998, 0.5403], ["Si", 0.1652, 0.1647, 0.542], ["Si", 0.3329, 0.5012, 0.5404], ["Si", 0.5003, 0.834, 0.5404], ["Si", 0.4993, 0.3326, 0.541], ["Si", 0.6657, 0.6656, 0.5408], ["Si", 0.8342, 0.0014, 0.5408], ["Si", 0.6682, 0.1672, 0.5421], ["Si", 0.8331, 0.4998, 0.5407], ["Si", 0.9989, 0.8327, 0.5417], ["Si", 0.0007, 0.3341, 0.5406], ["C", 0.1667, 0.5, 0.5273], ["C", 0.3333, 0.8333, 0.5273], ["C", 0.1667, 1.0, 0.5273], ["C", 0.3333, 0.3333, 0.5273], ["C", 0.5, 0.6667, 0.5273], ["C", 0.5, 0.1667, 0.5273], ["C", 0.6667, 0.5, 0.5273], ["C", 0.8333, 0.8333, 0.5273], ["C", 0.6667, 1.0, 0.5273], ["C", 0.8333, 0.3333, 0.5273], ["C", 0.0, 0.6667, 0.5273], ["C", 0.0, 0.1667, 0.5273], ["Si", 0.1667, 0.5, 0.4862], ["Si", 0.3333, 0.8333, 0.4862], ["Si", 0.1667, 1.0, 0.4862], ["Si", 0.3333, 0.3333, 0.4862], ["Si", 0.5, 0.6667, 0.4862], ["Si", 0.5, 0.1667, 0.4862], ["Si", 0.6667, 0.5, 0.4862], ["Si", 0.8333, 0.8333, 0.4862], ["Si", 0.6667, 1.0, 0.4862], ["Si", 0.8333, 0.3333, 0.4862], ["Si", 0.0, 0.6667, 0.4862], ["Si", 0.0, 0.1667, 0.4862], ["C", 0.1667, 0.6667, 0.4725], ["C", 0.3333, 0.0, 0.4725], ["C", 0.1667, 0.1667, 0.4725], ["C", 0.3333, 0.5, 0.4725], ["C", 0.5, 0.8333, 0.4725], ["C", 0.5, 0.3333, 0.4725], ["C", 0.6667, 0.6667, 0.4725], ["C", 0.8333, 0.0, 0.4725], ["C", 0.6667, 0.1667, 0.4725], ["C", 0.8333, 0.5, 0.4725], ["C", 0.0, 0.8333, 0.4725], ["C", 0.0, 0.3333, 0.4725], ["Si", 0.1667, 0.6667, 0.4314], ["Si", 0.3333, 0.0, 0.4314], ["Si", 0.1667, 0.1667, 0.4314], ["Si", 0.3333, 0.5, 0.4314], ["Si", 0.5, 0.8333, 0.4314], ["Si", 0.5, 0.3333, 0.4314], ["Si", 0.6667, 0.6667, 0.4314], ["Si", 0.8333, 0.0, 0.4314], ["Si", 0.6667, 0.1667, 0.4314], ["Si", 0.8333, 0.5, 0.4314], ["Si", 0.0, 0.8333, 0.4314], ["Si", 0.0, 0.3333, 0.4314], ["C", 1.0, 0.5, 0.4179], ["C", 0.1667, 0.8333, 0.4179], ["C", 0.0, 0.0, 0.4179], ["C", 0.1667, 0.3333, 0.4179], ["C", 0.3333, 0.6667, 0.4179], ["C", 0.3333, 0.1667, 0.4179], ["C", 0.5, 0.5, 0.4179], ["C", 0.6667, 0.8333, 0.4179], ["C", 0.5, 1.0, 0.4179], ["C", 0.6667, 0.3333, 0.4179], ["C", 0.8333, 0.6667, 0.4179], ["C", 0.8333, 0.1667, 0.4179], ["Si", 1.0, 0.5, 0.3767], ["Si", 0.1667, 0.8333, 0.3767], ["Si", 0.0, 0.0, 0.3767], ["Si", 0.1667, 0.3333, 0.3767], ["Si", 0.3333, 0.6667, 0.3767], ["Si", 0.3333, 0.1667, 0.3767], ["Si", 0.5, 0.5, 0.3767], ["Si", 0.6667, 0.8333, 0.3767], ["Si", 0.5, 1.0, 0.3767], ["Si", 0.6667, 0.3333, 0.3767], ["Si", 0.8333, 0.6667, 0.3767], ["Si", 0.8333, 0.1667, 0.3767], ["C", 0.1667, 0.6667, 0.363], ["C", 0.3333, 0.0, 0.363], ["C", 0.1667, 0.1667, 0.363], ["C", 0.3333, 0.5, 0.363], ["C", 0.5, 0.8333, 0.363], ["C", 0.5, 0.3333, 0.363], ["C", 0.6667, 0.6667, 0.363], ["C", 0.8333, 0.0, 0.363], ["C", 0.6667, 0.1667, 0.363], ["C", 0.8333, 0.5, 0.363], ["C", 0.0, 0.8333, 0.363], ["C", 0.0, 0.3333, 0.363], ["H", 0.1667, 0.6667, 0.3398], ["H", 0.3333, 0.0, 0.3398], ["H", 0.1667, 0.1667, 0.3398], ["H", 0.3333, 0.5, 0.3398], ["H", 0.5, 0.8333, 0.3398], ["H", 0.5, 0.3333, 0.3398], ["H", 0.6667, 0.6667, 0.3398], ["H", 0.8333, 0.0, 0.3398], ["H", 0.6667, 0.1667, 0.3398], ["H", 0.8333, 0.5, 0.3398], ["H", 0.0, 0.8333, 0.3398], ["H", 0.0, 0.3333, 0.3398], ["Si", 0.0001, 0.4981, 0.0005], ["Si", 0.162, 0.8335, 0.0006], ["Si", 0.0005, 0.9937, 1.0], ["Si", 0.1732, 0.3297, 0.9998], ["Si", 0.3364, 0.6684, 0.0004], ["Si", 0.3326, 0.169, 0.0015], ["Si", 0.5071, 0.5012, 0.0013], ["Si", 0.6589, 0.8285, 0.0015], ["Si", 0.5003, 0.9993, 0.9999], ["Si", 0.6629, 0.3276, 0.9988], ["Si", 0.8282, 0.6633, 0.0013], ["Si", 0.8367, 0.1716, 0.9968], ["C", 0.1671, 0.6669, 0.0124], ["C", 0.332, 0.0001, 0.0131], ["C", 0.1633, 0.1624, 0.0147], ["C", 0.3362, 0.5003, 0.0129], ["C", 0.4973, 0.833, 0.0152], ["C", 0.5007, 0.3326, 0.0145], ["C", 0.6669, 0.6681, 0.0156], ["C", 0.8327, 0.9999, 0.0104], ["C", 0.6699, 0.1658, 0.0131], ["C", 0.8325, 0.497, 0.0129], ["C", 0.9957, 0.8287, 0.0148], ["C", 0.0042, 0.3325, 0.0125], ["Si", 0.1669, 0.667, 0.0544], ["Si", 0.3332, 0.0002, 0.0545], ["Si", 0.1657, 0.1657, 0.0551], ["Si", 0.334, 0.5001, 0.0545], ["Si", 0.4993, 0.8332, 0.0553], ["Si", 0.5004, 0.3331, 0.055], ["Si", 0.6666, 0.6669, 0.0556], ["Si", 0.8332, 0.0006, 0.0538], ["Si", 0.6678, 0.1666, 0.0541], ["Si", 0.8329, 0.499, 0.0544], ["Si", 0.999, 0.8325, 0.0552], ["Si", 0.0003, 0.3324, 0.0542], ["C", 0.1667, 0.5, 0.0683], ["C", 0.3333, 0.8333, 0.0683], ["C", 0.1667, 1.0, 0.0683], ["C", 0.3333, 0.3333, 0.0683], ["C", 0.5, 0.6667, 0.0683], ["C", 0.5, 0.1667, 0.0683], ["C", 0.6667, 0.5, 0.0683], ["C", 0.8333, 0.8333, 0.0683], ["C", 0.6667, 1.0, 0.0683], ["C", 0.8333, 0.3333, 0.0683], ["C", 0.0, 0.6667, 0.0683], ["C", 0.0, 0.1667, 0.0683], ["Si", 0.1667, 0.5, 0.1094], ["Si", 0.3333, 0.8333, 0.1094], ["Si", 0.1667, 1.0, 0.1094], ["Si", 0.3333, 0.3333, 0.1094], ["Si", 0.5, 0.6667, 0.1094], ["Si", 0.5, 0.1667, 0.1094], ["Si", 0.6667, 0.5, 0.1094], ["Si", 0.8333, 0.8333, 0.1094], ["Si", 0.6667, 1.0, 0.1094], ["Si", 0.8333, 0.3333, 0.1094], ["Si", 0.0, 0.6667, 0.1094], ["Si", 0.0, 0.1667, 0.1094], ["C", 0.1667, 0.6667, 0.1232], ["C", 0.3333, 0.0, 0.1232], ["C", 0.1667, 0.1667, 0.1232], ["C", 0.3333, 0.5, 0.1232], ["C", 0.5, 0.8333, 0.1232], ["C", 0.5, 0.3333, 0.1232], ["C", 0.6667, 0.6667, 0.1232], ["C", 0.8333, 0.0, 0.1232], ["C", 0.6667, 0.1667, 0.1232], ["C", 0.8333, 0.5, 0.1232], ["C", 0.0, 0.8333, 0.1232], ["C", 0.0, 0.3333, 0.1232], ["Si", 0.1667, 0.6667, 0.1642], ["Si", 0.3333, 0.0, 0.1642], ["Si", 0.1667, 0.1667, 0.1642], ["Si", 0.3333, 0.5, 0.1642], ["Si", 0.5, 0.8333, 0.1642], ["Si", 0.5, 0.3333, 0.1642], ["Si", 0.6667, 0.6667, 0.1642], ["Si", 0.8333, 0.0, 0.1642], ["Si", 0.6667, 0.1667, 0.1642], ["Si", 0.8333, 0.5, 0.1642], ["Si", 0.0, 0.8333, 0.1642], ["Si", 0.0, 0.3333, 0.1642], ["C", 1.0, 0.5, 0.1777], ["C", 0.1667, 0.8333, 0.1777], ["C", 0.0, 0.0, 0.1777], ["C", 0.1667, 0.3333, 0.1777], ["C", 0.3333, 0.6667, 0.1777], ["C", 0.3333, 0.1667, 0.1777], ["C", 0.5, 0.5, 0.1777], ["C", 0.6667, 0.8333, 0.1777], ["C", 0.5, 1.0, 0.1777], ["C", 0.6667, 0.3333, 0.1777], ["C", 0.8333, 0.6667, 0.1777], ["C", 0.8333, 0.1667, 0.1777], ["Si", 1.0, 0.5, 0.2189], ["Si", 0.1667, 0.8333, 0.2189], ["Si", 0.0, 0.0, 0.2189], ["Si", 0.1667, 0.3333, 0.2189], ["Si", 0.3333, 0.6667, 0.2189], ["Si", 0.3333, 0.1667, 0.2189], ["Si", 0.5, 0.5, 0.2189], ["Si", 0.6667, 0.8333, 0.2189], ["Si", 0.5, 1.0, 0.2189], ["Si", 0.6667, 0.3333, 0.2189], ["Si", 0.8333, 0.6667, 0.2189], ["Si", 0.8333, 0.1667, 0.2189], ["C", 0.1667, 0.6667, 0.2326], ["C", 0.3333, 0.0, 0.2326], ["C", 0.1667, 0.1667, 0.2326], ["C", 0.3333, 0.5, 0.2326], ["C", 0.5, 0.8333, 0.2326], ["C", 0.5, 0.3333, 0.2326], ["C", 0.6667, 0.6667, 0.2326], ["C", 0.8333, 0.0, 0.2326], ["C", 0.6667, 0.1667, 0.2326], ["C", 0.8333, 0.5, 0.2326], ["C", 0.0, 0.8333, 0.2326], ["C", 0.0, 0.3333, 0.2326], ["H", 0.1667, 0.6667, 0.2559], ["H", 0.3333, 0.0, 0.2559], ["H", 0.1667, 0.1667, 0.2559], ["H", 0.3333, 0.5, 0.2559], ["H", 0.5, 0.8333, 0.2559], ["H", 0.5, 0.3333, 0.2559], ["H", 0.6667, 0.6667, 0.2559], ["H", 0.8333, 0.0, 0.2559], ["H", 0.6667, 0.1667, 0.2559], ["H", 0.8333, 0.5, 0.2559], ["H", 0.0, 0.8333, 0.2559], ["H", 0.0, 0.3333, 0.2559], ["O", 0.6515, 0.3238, 0.8527], ["B", 0.7349, 0.5991, 0.6953], ["O", 0.1416, 0.9633, 0.9235], ["O", 0.1514, 0.776, 0.7093], ["O", 0.3913, 0.5824, 0.7196], ["O", 0.1362, 0.834, 0.9653], ["N", 0.6805, 0.5334, 0.7229], ["B", 0.041, 0.2953, 0.9031], ["B", 0.5665, 0.0925, 0.717], ["O", 0.1924, 0.8707, 0.631], ["B", 0.2791, 0.9775, 0.9169], ["B", 0.723, 0.6943, 0.9], ["B", 0.5592, 0.0355, 0.7726], ["O", 0.9917, 0.4973, 0.6297], ["O", 0.8433, 0.731, 0.689], ["B", 0.7638, 0.6025, 0.7477], ["B", 0.6688, 0.59, 0.9519], ["B", 0.739, 0.6676, 0.8476], ["O", 0.3475, 0.4688, 0.8561], ["O", 0.1997, 0.3229, 0.9642], ["B", 0.727, 0.3906, 0.7754], ["O", 0.8534, 0.7608, 0.7484], ["B", 0.7383, 0.8314, 0.8157], ["O", 0.8672, 0.3459, 0.6693], ["O", 0.2199, 0.6036, 0.6891], ["Sc", 0.4934, 0.3459, 0.7086], ["B", 0.6925, 0.0412, 0.8142], ["Sc", 0.4631, 0.384, 0.8406], ["O", 0.507, 0.7759, 0.9224], ["O", 0.4436, 0.9661, 0.7923], ["B", 0.8278, 0.836, 0.7701], ["O", 0.2938, 0.8589, 0.9163], ["O", 0.6642, 0.3683, 0.6312], ["B", 0.3919, 0.9915, 0.8169], ["O", 0.7848, 0.5376, 0.7709], ["O", 0.1759, 0.7317, 0.7917], ["B", 0.974, 0.3627, 0.949], ["N", 0.9756, 0.2313, 0.7749], ["B", 0.1215, 0.6235, 0.8689], ["O", 0.637, 0.5591, 0.8322], ["O", 0.704, 0.0128, 0.9254], ["O", 0.697, 0.2934, 0.9027], ["B", 0.2391, 0.4636, 0.8704], ["B", 0.4532, 0.3109, 0.7769], ["O", 0.5255, 0.0453, 0.7448], ["B", 0.6405, 0.9475, 0.681], ["B", 0.443, 0.831, 0.6448], ["O", 0.3617, 0.5022, 0.6722], ["Sc", 0.5856, 0.1525, 0.9349], ["O", 0.3612, 0.699, 0.6306], ["B", 0.2428, 0.2814, 0.7423], ["O", 0.5031, 0.9929, 0.9653], ["O", 0.2528, 0.2766, 0.7092], ["B", 0.8008, 0.9233, 0.6454], ["O", 0.8228, 0.343, 0.7787], ["O", 0.8728, 0.3108, 0.7234], ["N", 0.4003, 0.1176, 0.9131], ["O", 0.0964, 0.0372, 0.6927], ["B", 0.3238, 0.5673, 0.6936], ["B", 0.0948, 0.9239, 0.9507], ["O", 0.5092, 0.8364, 0.6703], ["O", 0.4549, 0.4777, 0.6292], ["B", 0.1333, 0.665, 0.693], ["O", 0.9359, 0.96, 0.6333], ["O", 0.6661, 0.6042, 0.9231], ["O", 0.4629, 0.1249, 0.8311], ["O", 0.01, 0.4878, 0.9643], ["B", 0.4024, 0.249, 0.9083], ["O", 0.8012, 0.6542, 0.966], ["N", 0.1859, 0.3571, 0.6324], ["O", 0.7142, 0.767, 0.7886], ["B", 0.493, 0.7593, 0.9517], ["B", 0.7029, 0.4982, 0.6446], ["N", 0.8732, 0.2127, 0.9575], ["Sc", 0.0155, 0.8525, 0.7116], ["O", 0.3545, 0.6819, 0.9637], ["B", 0.3039, 0.5498, 0.744], ["O", 0.734, 0.8304, 0.9008], ["B", 0.2799, 0.2685, 0.9507], ["N", 0.7017, 0.0804, 0.7836], ["B", 0.8335, 0.2197, 0.7779], ["B", 0.1347, 0.1764, 0.6923], ["O", 0.5805, 0.3023, 0.777], ["B", 0.844, 0.1213, 0.9313], ["B", 0.1888, 0.6247, 0.7782], ["O", 0.5361, 0.1909, 0.7052], ["O", 0.348, 0.1274, 0.6306], ["B", 0.651, 0.8715, 0.9151], ["O", 0.7599, 0.6452, 0.8766], ["O", 0.6511, 0.3134, 0.9642], ["O", 0.6787, 0.845, 0.6284], ["O", 0.0491, 0.6383, 0.891], ["O", 0.3238, 0.1866, 0.9663], ["O", 0.9429, 0.1554, 0.9098], ["O", 0.6207, 0.8022, 0.9666], ["B", 0.1017, 0.3742, 0.7718], ["O", 0.2299, 0.5884, 0.8785], ["O", 0.7725, 0.9631, 0.6719], ["B", 0.6062, 0.1933, 0.8388], ["O", 0.3935, 0.3047, 0.7495], ["O", 0.1223, 0.3308, 0.8793], ["O", 0.6912, 0.1342, 0.8351], ["O", 0.9138, 0.9786, 0.7742], ["O", 0.272, 0.8885, 0.8313], ["O", 0.8148, 0.8049, 0.8364], ["B", 0.6268, 0.3217, 0.8827], ["B", 0.0506, 0.2562, 0.647], ["N", 0.2221, 0.4032, 0.7534], ["O", 0.3183, 0.2979, 0.9222], ["B", 0.3311, 0.449, 0.6449], ["O", 0.2892, 0.6589, 0.7566], ["O", 0.7925, 0.6277, 0.6309], ["O", 0.6575, 0.4934, 0.6727], ["O", 0.6416, 0.039, 0.7013], ["O", 0.0078, 0.597, 0.6762], ["O", 0.1084, 0.6403, 0.84], ["O", 0.0572, 0.2237, 0.6752], ["O", 0.0159, 0.9782, 0.9646], ["O", 0.6881, 0.9205, 0.8245], ["O", 0.3898, 0.3159, 0.8013], ["Sc", 0.1845, 0.6562, 0.9212], ["B", 0.9603, 0.4838, 0.6581], ["O", 0.1024, 0.4857, 0.7867], ["B", 0.1824, 0.7508, 0.8209], ["N", 0.4547, 0.9658, 0.6327], ["B", 0.0074, 0.1189, 0.7667], ["B", 0.8653, 0.3221, 0.6973], ["O", 0.0486, 0.3998, 0.9228], ["O", 0.5045, 0.3421, 0.8877], ["B", 0.3314, 0.99, 0.6344], ["O", 0.1303, 0.1437, 0.7528], ["O", 0.9187, 0.1935, 0.6308], ["O", 0.5365, 0.5126, 0.9661]]}, "definitions": "The barrier for holes is the channel's valence edge less the insulator's, and that for electrons is the insulator's conduction edge less the channel's. By our own rule, the glass's valence edge passes over one filled level for every 20 anions, which in oxides usually puts it 0.2 to 0.7 eV under the highest, and with nitrogen can put it further. Its conduction edge passes over up to as many empty levels that are spread over fewer than ten atoms.", "run_times": ["r²SCAN and HSE06 on the channel's crystal (8 atoms): 8 s on 16 vCPUs (Intel Xeon).", "melt, quench and vibrations of the glass with PET-MAD, 6 runs (131 atoms): 1,774 to 3,692 s each on 4 vCPUs (AMD EPYC, Intel Xeon).", "r²SCAN relaxation of the glass in the DFT code, 6 runs (131 atoms): 337 to 833 s each on 16 vCPUs (AMD EPYC, Intel Xeon).", "levels of the glass in the DFT code, once with HSE06 and twice with dielectric-dependent PBE0, 6 runs (131 atoms): 321 to 393 s each on 16 vCPUs (AMD EPYC, Intel Xeon).", "melt and quench of the insulator on the channel with PET-MAD, 10 runs (301 atoms): 750 to 4,580 s each on 16 vCPUs (AMD EPYC, Intel Xeon).", "r²SCAN relaxation of the stack in the DFT code, 10 runs (397 atoms): 184 to 503 s each on 16 vCPUs (AMD EPYC, Intel Xeon)."]}